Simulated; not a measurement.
{"formula": "Ba3IrAu", "space_group": "P2_1/m", "property": "magnetic moments under pressure", "method": {"name": "r²SCAN, from cells of slightly less and more volume with the shape and atoms relaxed, at 0 K", "program": "dft", "known_error": "In our tests of r²SCAN on three strongly magnetic metals, the net moment's fall with pressure was within 12% of the measured one in two of them, but three times too small in YFe₂, and in 29 crystals whose d ln m/d ln V was 1 or more, another meta-GGA found no magnetic order in half, and typically differed by a factor of two in the rest."}, "notes": ["The values leave out spin–orbit coupling."], "caution": "Some of these results are doubtful; see the notes after them.", "values": {"log_moment_slope_with_log_volume": null, "hydrostatic_bulk_modulus_GPa": 19.2}, "structure": {"cell": {"a": 8.97, "b": 4.623, "c": 9.486, "beta": 110.28}, "sites": [["Ba", "2e", 0.1034, 0.25, 0.2429], ["Ba", "2e", 0.2945, 0.25, 0.9171], ["Ba", "2e", 0.6513, 0.25, 0.409], ["Ir", "2e", 0.0297, 0.25, 0.5404], ["Au", "2e", 0.6239, 0.25, 0.8012]], "relaxed_in": "r²SCAN", "starting_structure": "a calculated one from the Alexandria database"}, "ground_state": {"method": "r²SCAN", "program": "dft", "energy_above_hull_meV_per_atom": 47, "magnetic_order": "ferromagnetic", "kind_of_order_is_decided_in_this_method": false}, "notes_on_the_results": {"notes": ["With 2% less and more volume (steps of 0.02 in ln V), and the shape and atoms relaxed, in the same magnetic order, the pressure changes by +0.42 and −0.35 GPa, which is a bulk modulus of 19.2 GPa. Each 1% of volume changes a by 0.14%, b by −0.06% and c by 0.61%, and the angles too.", "The integral of the spin density's size, which is 0.09 μB per atom, changes by −4.30% when squeezed and by +2.33% when stretched. Those make no single slope, as where the spin state changes. The squeezed side alone gives a d ln m/d ln V of 2.15 and the stretched side 1.16, and neither counts as a result.", "The remaining notes are on the crystal's structure and ground state.", "The magnetic order is undecided, since the lowest states are too close to rank with confidence. DFT often gives a metal weak moments that the real one lacks, so this one's may not be real."]}, "run_times": {"this_property": ["r²SCAN relaxation in a fixed cell, 9 runs (10 atoms, 270 k-points, spin-polarised): from 59 s to 4.3 min (both of those: 3 steps) on 16 vCPUs, summing to 23 min."]}}